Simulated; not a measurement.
{"formula": "C18H17FO4", "space_group": "P-1", "property": "refractive index and optical absorption", "method": {"name": "r²SCAN+rVV10 by independent particles, moved to HSE06's gap, without excitons, local fields, phonons or spin–orbit coupling", "program": "dft", "known_error": "In our tests on three crystals of molecules or rare-gas atoms the refractive index was 6 to 9% too high, partly because their relaxed cells are denser than the measured ones."}, "notes": ["Local fields, which are strong in a molecule or a molecular ion, would lower the index most along its bonds, and can halve the birefringence, though they hardly changed a carbonate's.", "The onsets rest on HSE06's gap, which is too narrow in such crystals, and leave out excitons, which lower a real edge and so take back much of that error, or reverse it. In our two tests, that gap lay 0.3 and 0.4 eV above the measured edge of absorption."], "caution": "The crystal's structure or ground state is in some doubt; see the notes after the results.", "structure": {"cell": {"a": 8.383, "b": 8.685, "c": 10.016, "alpha": 87.84, "beta": 72.46, "gamma": 86.06}, "sites": [["C", "2i", 0.0367, 0.2888, 0.4207], ["C", "2i", 0.0507, 0.1727, 0.0641], ["C", "2i", 0.0533, 0.4214, 0.3355], ["C", "2i", 0.0562, 0.0623, 0.165], ["C", "2i", 0.0667, 0.406, 0.8267], ["C", "2i", 0.0864, 0.5328, 0.724], ["C", "2i", 0.1571, 0.2392, 0.4843], ["C", "2i", 0.1894, 0.3701, 0.8867], ["C", "2i", 0.1907, 0.2573, 0.9948], ["C", "2i", 0.1969, 0.5044, 0.314], ["C", "2i", 0.208, 0.0286, 0.1977], ["C", "2i", 0.2372, 0.9671, 0.7631], ["C", "2i", 0.2977, 0.3234, 0.4582], ["C", "2i", 0.3212, 0.4553, 0.3741], ["C", "2i", 0.3375, 0.2282, 0.0354], ["C", "2i", 0.3472, 0.112, 0.1332], ["C", "2i", 0.3504, 0.8824, 0.3371], ["C", "2i", 0.3928, 0.6937, 0.9734], ["H", "2i", 0.0468, 0.6558, 0.1451], ["H", "2i", 0.0651, 0.8014, 0.9611], ["H", "2i", 0.0742, 0.7751, 0.5627], ["H", "2i", 0.1398, 0.1397, 0.5543], ["H", "2i", 0.211, 0.6112, 0.2535], ["H", "2i", 0.2514, 0.9858, 0.8662], ["H", "2i", 0.2625, 0.8453, 0.7353], ["H", "2i", 0.3006, 0.4351, 0.8477], ["H", "2i", 0.3222, 0.0388, 0.686], ["H", "2i", 0.3188, 0.793, 0.4181], ["H", "2i", 0.3174, 0.5979, 0.0213], ["H", "2i", 0.3206, 0.8035, 1.0031], ["H", "2i", 0.3849, 0.9847, 0.38], ["H", "2i", 0.4328, 0.5179, 0.3601], ["H", "2i", 0.4546, 0.8392, 0.2491], ["H", "2i", 0.4613, 0.0883, 0.1609], ["H", "2i", 0.4315, 0.682, 0.8596], ["O", "2i", 0.074, 0.0194, 0.7593], ["O", "2i", 0.2033, 0.9165, 0.2952], ["O", "2i", 0.2152, 0.6051, 0.6876], ["O", "2i", 0.4669, 0.3181, 0.9741], ["F", "2i", 0.4166, 0.2756, 0.5189]], "relaxed_in": "r²SCAN+rVV10", "starting_structure": "a measured one from the Crystallography Open Database"}, "values": {"refractive_index_at_long_wavelengths": 1.92, "electronic_permittivity": 3.69, "refractive_index_at_589_nm": 2.16, "refractive_index_at_589_nm_by_polarisation": {"at 48° from b": 1.58, "at 30° from a": 1.96, "at 42° from c": 2.78}, "birefringence_at_long_wavelengths": 0.727, "birefringence_at_589_nm": 1.198, "abbe_number": null, "onset_of_direct_absorption_at_1_per_μm_eV": 2.56, "onset_above_band_gap_eV": 0.02, "onset_of_direct_absorption_at_10_per_μm_eV": 2.6, "direct_absorption_at_589_nm_per_μm": 0, "efficiency_of_an_ideal_solar_cell_0.5_μm_thick_by_direct_absorption_percent": 10.4}, "ground_state": {"method": "r²SCAN+rVV10", "program": "dft", "energy_above_hull_meV_per_atom": 249, "magnetic_order": "none"}, "notes_on_the_results": {"notes": ["Every transition is moved up by 0.68 eV, which makes the least direct gap 2.56 eV, as in HSE06. That is also its band gap, to within 0.02 eV.", "The transition across r²SCAN+rVV10's least direct gap, at Γ, is forbidden or nearly so: its Kane energy 2|p|²/m is under 0.01 eV. The first transition at that point whose mean Kane energy is 1 eV or more lies 0.19 eV higher. But absorption is strong just above that gap, so the transition across the least direct gap doesn't describe the edge.", "Some polarisation reaches 1 per μm at 2.56 eV, and each has done so by 3.54 eV. But they don't all reach it at once until 4.07 eV.", "Up to 10 eV, the mean ε₂, smoothed by 0.1 eV, has 6 peaks, of which the lowest in energy and the most prominent are 6.4 at 2.8 eV, 2.2 at 3.9 eV, 1.8 at 5.0 eV and 5.3 at 5.8 eV.", "The mean index rises by 0.8018 from 656 to 486 nm, for an Abbe number of 1.5, which doesn't count, since the crystal absorbs at or near those wavelengths.", "Sunlight (AM1.5G) offers 5.7 mA/cm² above the band gap of 2.54 eV, of which a film 500 nm thick on a mirror, with no reflection at its front, absorbs 5.0. With only the radiative loss of a perfect absorber with that gap, a film's efficiency would be 10.4%.", "The remaining notes are on the crystal's structure and ground state.", "Its volume ends 5% smaller than in the measured structure from which it began. The calculation leaves out thermal and zero-point expansion.", "In our tests on crystals of molecules, so narrow a gap in r²SCAN+rVV10 was typically 25 to 40% narrower than HSE06's, which may itself be too narrow."]}, "run_times": {"this_property": ["HSE06 single point with band energies (80 atoms, 18 k-points, bands at 7 k-points): 65 s on 32 vCPUs (Intel Xeon).", "r²SCAN+rVV10 single point with independent-particle optics (80 atoms, 24 k-points, 298 bands, k·p interpolation between the k-points): 81 s on 16 vCPUs (Intel Xeon).", "r²SCAN+rVV10 single point with independent-particle optics (80 atoms, 24 k-points, 1 k-point for the optics, 101 empty bands): 41 s on 16 vCPUs (Intel Xeon).", "Together these used 67 vCPU-minutes."]}}